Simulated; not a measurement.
{"formula": "Na2Mg2US6", "space_group": "C2/m", "property": "spin–orbit splittings at the band edges", "method": {"name": "r²SCAN with spin–orbit coupling", "program": "dft", "known_error": "In our tests on 11 semiconductors with no atom heavier than tellurium, r²SCAN's split-off energies were typically 5% under the measured ones (in Carrier and Wei, arXiv:cond-mat/0403409), while its gaps are usually too narrow, and its spin splittings have had only one test against measurement (Sakano et al., arXiv:1205.3005)."}, "notes": ["The bands, and so the gap, were made self-consistent with spin–orbit coupling, with no atom moved.", "The crystal has an inversion, which with time reversal keeps every level twofold, so no band's spins are split.", "Coordinates of k are in the reciprocal axes of the conventional cell.", "The remaining notes are on the crystal's structure and ground state.", "With spin–orbit coupling a gap in r²SCAN is usually too narrow, so it needn't be nearer the real one than the gap without."], "structure": {"cell": {"a": 6.503, "b": 11.194, "c": 7.041, "beta": 108.09}, "sites": [["Na", "4g", 0, 0.169, 0], ["Mg", "4h", 0, 0.3323, 0.5], ["U", "2c", 0, 0, 0.5], ["S", "4i", 0.2538, 0, 0.2865], ["S", "8j", 0.2353, 0.1638, 0.7165]], "relaxed_in": "r²SCAN", "starting_structure": "a calculated one from the Alexandria database"}, "values": {"r²SCAN_gap_without_the_coupling_eV": 1.09, "r²SCAN_gap_with_the_coupling_eV": 0.97, "valence_top_at": "zone-boundary point k = (0, 1, 0)", "conduction_bottom_at": "near k = (0.22, 0, 0.42)", "valence_spin_splitting_meV": 0, "valence_spin_splitting_coefficient_α_eV_Å": 0, "conduction_spin_splitting_meV": 0, "conduction_spin_splitting_coefficient_α_eV_Å": 0}, "ground_state": {"method": "r²SCAN", "program": "dft", "energy_above_hull_meV_per_atom": 56, "magnetic_order": "none"}, "notes_on_the_results": {"notes": ["Without the coupling, neither edge is a threefold level that lies clear of the other bands, so no split-off energy is given.", "The remaining notes are on the crystal's structure and ground state.", "At its size, the gap in r²SCAN is typically 20 to 40% too narrow, by our tests, and can be under half the real one."]}, "run_times": {"this_property": ["r²SCAN+SOC single point with band energies (11 atoms, 36 k-points, with a search for the band edges over many further k-points): 17 s on 16 vCPUs (Intel Xeon)."]}}